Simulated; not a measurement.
{"formula": "TlAuCl4", "space_group": "C2/c", "property": "band gap", "method": {"name": "HSE06, without phonons or spin–orbit coupling, but for the values that name the coupling", "program": "dft", "known_error": "In our tests on 150 semiconductors to which it gave 1 to 4 eV, HSE06 missed the measured gap by 0.3 eV on average, and was up to about 1 eV too narrow in ionic ones."}, "notes": ["The change that spin–orbit coupling makes to the gap is from HSE06 made self-consistent with it.", "In our tests on five halides of Tl or Pb, HSE06's gap with the coupling was 0.4 to 1.0 eV narrower than the measured one.", "Coordinates of k are in the reciprocal axes of the conventional cell."], "values": {"band_gap_eV": 2.46, "gap_type": "direct", "valence_top_at": "zone-boundary point k = (1, 0, 0)", "conduction_bottom_at": "zone-boundary point k = (1, 0, 0)", "least_direct_gap_eV": 2.46, "band_gap_with_spin_orbit_eV": 2.5, "least_direct_gap_with_spin_orbit_eV": 2.5}, "structure": {"cell": {"a": 11.974, "b": 5.681, "c": 9.704, "beta": 100.42}, "sites": [["Tl", "4e", 0, 0.2348, 0.25], ["Au", "4c", 0.25, 0.25, 0], ["Cl", "8f", 0.0569, 0.2568, 0.9276], ["Cl", "8f", 0.2307, 0.0571, 0.6495]], "relaxed_in": "r²SCAN+rVV10", "starting_structure": "a measured one from the Crystallography Open Database"}, "ground_state": {"method": "r²SCAN+rVV10", "program": "dft", "energy_above_hull_meV_per_atom": 0, "band_gap_eV": 1.66, "band_gap_with_spin_orbit_eV": 1.67, "magnetic_order": "none"}, "run_times": {"this_property": ["HSE06 single point with band energies, 2 runs (12 atoms): 15 s (15 k-points, bands at 1 k-point) and 22 s (30 k-points, bands at 4 k-points) on 16 vCPUs (AMD EPYC).", "HSE06+SOC single point with band energies (12 atoms, 15 k-points, bands at 1 k-point): 77 s on 16 vCPUs (AMD EPYC).", "Together these used 30 vCPU-minutes."]}}